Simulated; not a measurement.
{"formula": "NaNpBr4", "space_group": "Imma", "property": "refractive index and optical absorption", "method": {"name": "r²SCAN+rVV10 by independent particles, moved to HSE06's gap, without excitons, local fields, phonons or spin–orbit coupling", "program": "dft", "known_error": "We have no test on magnets, and in our tests on 54 other crystals with direct gaps over 1.2 eV, it missed the refractive index measured below the gap by 3% on average."}, "notes": ["In a magnet one shift for all transitions is crude, and those within an ion's own shell, which colour many such crystals, are missing. With Np, spin–orbit coupling could lower the edge by anything from almost nothing to about 1.2 eV, and no value from this spectrum is corrected for that. If p, d or f levels of Np form a band edge, spin–orbit coupling mixes them, which can brighten a weak or forbidden transition, though not one that parity forbids, and can shrink the spread between polarisations. r²SCAN+rVV10 misplaces the f levels of Np, so the transitions from or to them are unreliable.", "Spin–orbit coupling, which is left out, splits a partly filled f shell, and may change the gap and this spectrum markedly.", "The onsets share the error of HSE06's gap. We have no test on such magnets, and in our tests on four magnetic dioxides of actinides HSE06 missed the measured gap by 0.3 eV on average.", "The remaining notes are on the crystal's structure and ground state.", "A partly filled 5f shell has several states in r²SCAN, and a calculation can end in one that is up to 0.1 eV per atom above the lowest, with another gap and another ranking of the magnetic orders.", "The ground state's moments on neptunium are the spins alone, without the orbital moments that spin–orbit coupling brings. The real moments on neptunium, and their order, may be quite different, or they may vanish.", "r²SCAN puts the filled 5f levels of neptunium too high and the empty ones too low, so the real gap may be much wider than r²SCAN's, as it was by 1.5 to 2 eV in our tests of three dioxides.", "r²SCAN+rVV10 can choose the wrong magnetic order, or give one to a crystal that really has none."], "caution": "Some of these results are doubtful; see the notes after them.", "values": {"refractive_index_at_long_wavelengths": 1.79, "electronic_permittivity": 3.21, "refractive_index_at_589_nm": 1.84, "refractive_index_at_589_nm_by_polarisation": {"along a": 1.77, "along b": 1.9, "along c": 1.84}, "birefringence_at_long_wavelengths": 0.097, "birefringence_at_589_nm": 0.133, "abbe_number": 20, "onset_of_direct_absorption_at_1_per_μm_eV": 3.3, "onset_above_band_gap_eV": 0.18, "onset_of_direct_absorption_at_10_per_μm_eV": 3.39, "direct_absorption_at_589_nm_per_μm": 0, "efficiency_of_an_ideal_solar_cell_0.5_μm_thick_by_direct_absorption_percent": 2.3}, "structure": {"cell": {"a": 8.123, "b": 8.679, "c": 11.706}, "sites": [["Na", "4c", 0.25, 0.25, 0.25], ["Np", "4a", 0, 0, 0], ["Br", "8h", 0, 0.0128, 0.2432], ["Br", "8i", 0.2435, 0.25, 0.9976]], "relaxed_in": "r²SCAN+rVV10", "starting_structure": "a calculated one from the Alexandria database"}, "ground_state": {"method": "r²SCAN+rVV10", "program": "dft", "energy_above_hull_meV_per_atom": 80, "magnetic_order": "antiferromagnetic", "kind_of_order_is_decided_in_this_method": false}, "notes_on_the_results": {"notes": ["Every transition is moved up by 1.42 eV, which makes the least direct gap 3.13 eV, as in HSE06. That is also its band gap.", "The transition across r²SCAN+rVV10's least direct gap is forbidden or nearly so: its Kane energy 2|p|²/m is under 0.01 eV. No transition at that point up to 3.0 eV higher has a mean Kane energy of 1 eV.", "Some polarisation reaches 1 per μm at 3.22 eV, and at 4.24 eV all of them do, a spread of 1.02 eV. By axis, it is first reached at 3.49 eV along a, 3.22 eV along b and 3.50 eV along c.", "Up to 10 eV, the mean ε₂, smoothed by 0.1 eV, has peaks of 1.0 at 3.5 eV, 0.90 at 4.7 eV and 3.8 at 7.2 eV.", "Sunlight (AM1.5G) offers 1.3 mA/cm² above the band gap of 3.13 eV, of which a film 500 nm thick on a mirror, with no reflection at its front, absorbs 0.9. With only the radiative loss of a perfect absorber with that gap, a film's efficiency would be 2.3%.", "The order of its spins splits polarisations that the given structure makes alike, so the spread of the onsets is unsure, and the birefringence may owe something to that order.", "The remaining notes are on the crystal's structure and ground state.", "Its orders lie further apart than couplings of spins could put them, mostly by their fillings of the 5f orbitals, so the order is in doubt."]}, "run_times": {"this_property": ["HSE06 single point with band energies, 2 runs (24 atoms, 15 k-points, bands at 5 k-points, spin-polarised): 16 to 20 min each on 32 vCPUs (Intel Xeon).", "PBEsol+U single point, with its SCF unconverged (24 atoms, 3 k-points, spin-polarised): 1.8 min on 4 vCPUs (Intel Xeon).", "PBEsol+U single point, 2 runs (24 atoms, 3 k-points, spin-polarised): 19 s to 4.6 min each on 4 vCPUs (Intel Xeon).", "PBEsol+U search for the lowest filling of the orbitals (24 atoms, 3 k-points, spin-polarised, light settings): 3.3 min on 4 vCPUs (Intel Xeon).", "r²SCAN+rVV10 single point with independent-particle optics, 2 runs (24 atoms, 63 k-points, spin-polarised): 11 min (1 k-point for the optics, 96 empty bands) and 92 min (189 empty bands, k·p interpolation between the k-points) on 16 vCPUs (Intel Xeon).", "Together these used 48 vCPU-hours."]}}